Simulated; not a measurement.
{"formula": "Y4PdAu3", "space_group": "Pmm2", "property": "plasma frequency and Fermi velocity", "method": {"name": "r²SCAN", "program": "The DFT code and BoltzTraP2 26.3.1", "known_error": "In our tests on 28 metals, its plasma frequencies missed the measured ones by 13% in the median and were mostly too high, most of all in the magnets Fe and FeSn, at 1.7 and 2.6 times the measured."}, "notes": ["BoltzTraP2 interpolated the bands from 204 irreducible k-points. The sums over the Fermi surface are at 300 K, without spin–orbit coupling. The plasma frequency is Drude's, unscreened. All electrons are taken to have one mean free path λ, which isn't calculated. Correlations that make electrons heavier are left out."], "structure": {"cell": {"a": 3.755, "b": 4.638, "c": 10.779}, "sites": [["Y", "1a", 0, 0, 0], ["Y", "1b", 0, 0.5, 0.2829], ["Y", "1c", 0.5, 0, 0.5106], ["Y", "1d", 0.5, 0.5, 0.7796], ["Pd", "1a", 0, 0, 0.729], ["Au", "1b", 0, 0.5, 0.5595], ["Au", "1c", 0.5, 0, 0.2318], ["Au", "1d", 0.5, 0.5, 0.0554]], "relaxed_in": "r²SCAN", "starting_structure": "a calculated one from the Alexandria database"}, "values": {"plasma_frequency_eV": 3.75, "rms_fermi_velocity_1e5_m_per_s": 4.43, "resistivity_times_mean_free_path_1e-16_ohm_m2": 16.7, "lowest_plasma_frequency_eV": 2.83, "highest_plasma_frequency_eV": 4.23, "resistivity_times_mean_free_path_along_best_axis_1e-16_ohm_m2": 13.2, "resistivity_times_mean_free_path_along_worst_axis_1e-16_ohm_m2": 28.6}, "ground_state": {"method": "r²SCAN", "program": "dft", "energy_above_hull_meV_per_atom": 0, "magnetic_order": "none"}, "notes_on_the_results": {"notes": ["The plasma frequency is 4.23 eV along b, 4.04 along a and 2.83 along c, with a root mean square of 3.75. On their own k-mesh, these sums have 0.64 states per eV and atom at the Fermi level.", "The resistivity times λ is 13.2 × 10⁻¹⁶ Ω m² along b, 14.5 along a and 28.6 along c, with a harmonic mean of 16.7."]}, "run_times": {"this_property": ["r²SCAN single point with band energies (8 atoms, 252 k-points, bands at 80 k-points): 39 s on 4 vCPUs (AMD EPYC).", "r²SCAN single point with band energies, 2 runs (8 atoms, 252 k-points): 11 s (bands at 204 k-points) and 26 s (bands at 320 k-points) on 16 vCPUs (AMD EPYC).", "BoltzTraP2, band interpolation and Boltzmann transport, 2 runs (8 atoms): 6 s (7 bands, 80 irreducible k-points) and 6 s (8 bands, 204 irreducible k-points) on 4 vCPUs (Intel Xeon).", "Together these used 13 vCPU-minutes."]}}